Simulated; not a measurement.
{"series": "Core levels after a step on TiN(111), with a full layer of NH in the places of the next N: SiH₂L₂ binds at N–H and loses L as HL", "what_changes": "the ligand L", "about": "These values are gathered from the members' own records, and the series may have further members that aren't given here. A pair of members is compared in the methods that have both. The methods disagree on it if two put it in opposite orders, each by more than any stated margin, and it's otherwise too close to tell if one is within that margin. Signs are counted likewise. A percentage is null where the mean size is within the margin. Agreement between methods doesn't show that they're right.", "quantities": [{"quantity": "Si 2p3/2 binding energy from the Fermi level, in eV", "methods_and_checks": ["Plane-wave PAW DFT in VASP 6.6.1, as the difference of total energies with and without a core hole, corrected on a surface for the hole's periodic images. Each functional takes the same structure, which r²SCAN+rVV10 in our DFT code relaxed, mostly from a learned potential's proposal. Each element's binding energies are tied to one measured line, so the functionals' agreement on their size shows little, and it's their changes between members that test them. The runs have a frozen core, and on our test molecules r²SCAN's 2p shifts of Al, Si, P and S were on average 6 to 7% larger than all-electron PySCF's, by up to 0.6 eV, and some metals' were off by as large a share or more. A small shift whose initial- and final-state parts nearly cancel can be off by a larger one. A member with unlike atoms of an element gives the sort that its note names. Unless the quantity names an element, that atom can be of another element from one member to the next, as the one that binds comes first. Outside metals each face has its own zero, its vacuum level, so a change of binding energy between faces includes that of their potentials, and spectra wouldn't show it as it stands. Members can differ in their site and coverage, and their own records have the known errors."], "members": [{"member": "Cl", "note": "2p3/2 of Si in ClH2Si, bonded to 2 H and Cl, and to N of the surface; its sort is unchecked against measurements", "r²SCAN": 101.71, "RPBE": 101.54, "PBEsol": 101.52}, {"member": "NEt₂", "note": "2p3/2 of Si in C4H12NSi, bonded to 2 H and N, and to N of the surface; its own record has a doubt; its sort is unchecked against measurements. With a hole in every cell the work function is under 2 eV, so the species probably draws too many electrons.", "r²SCAN": 101.24, "RPBE": 101.13, "PBEsol": 101.09}], "agreement": {"margin": 0.1, "all methods": {"on_each_member's_sign": {"agree": 2, "disagree": 0}, "on_each_pair's_order": {"agree": 1, "disagree": 0}}, "RPBE against r²SCAN": {"on_each_member's_sign": {"agree": 2, "disagree": 0}, "on_each_pair's_order": {"agree": 1, "disagree": 0}, "mean_difference": -0.14, "mean_absolute_difference_as_percent_of_the_mean_size": 0.1, "mean_absolute_difference_in_changes_between_members_as_percent_of_their_mean_size": 12.8}, "PBEsol against r²SCAN": {"on_each_member's_sign": {"agree": 2, "disagree": 0}, "on_each_pair's_order": {"agree": 1, "disagree": 0}, "mean_difference": -0.17, "mean_absolute_difference_as_percent_of_the_mean_size": 0.2, "mean_absolute_difference_in_changes_between_members_as_percent_of_their_mean_size": 8.5}}}, {"quantity": "shift from the substrate's own line, of a surface atom that the species has changed, in eV", "methods_and_checks": ["Plane-wave PAW DFT in VASP 6.6.1, as the difference of total energies with and without a core hole, corrected on a surface for the hole's periodic images. Each functional takes the same structure, which r²SCAN+rVV10 in our DFT code relaxed, mostly from a learned potential's proposal. Each element's binding energies are tied to one measured line, so the functionals' agreement on their size shows little, and it's their changes between members that test them. The runs have a frozen core, and on our test molecules r²SCAN's 2p shifts of Al, Si, P and S were on average 6 to 7% larger than all-electron PySCF's, by up to 0.6 eV, and some metals' were off by as large a share or more. A small shift whose initial- and final-state parts nearly cancel can be off by a larger one. A member with unlike atoms of an element gives the sort that its note names. Unless the quantity names an element, that atom can be of another element from one member to the next, as the one that binds comes first. Outside metals each face has its own zero, its vacuum level, so a change of binding energy between faces includes that of their potentials, and spectra wouldn't show it as it stands. Members can differ in their site and coverage, and their own records have the known errors."], "members": [{"member": "Cl", "note": "1s of surface N bonded to 3 Ti, and to Si of the species; its sort is unchecked against measurements", "r²SCAN": -0.63, "RPBE": -0.67, "PBEsol": -0.69}, {"member": "NEt₂", "note": "1s of surface N bonded to 3 Ti, and to Si of the species; its sort is unchecked against measurements", "r²SCAN": -0.79, "RPBE": -0.82, "PBEsol": -0.84}], "agreement": {"margin": 0.1, "all methods": {"on_each_member's_sign": {"agree": 2, "disagree": 0}, "on_each_pair's_order": {"agree": 1, "disagree": 0}}, "RPBE against r²SCAN": {"on_each_member's_sign": {"agree": 2, "disagree": 0}, "on_each_pair's_order": {"agree": 1, "disagree": 0}, "mean_difference": -0.035, "mean_absolute_difference_as_percent_of_the_mean_size": 4.9, "mean_absolute_difference_in_changes_between_members_as_percent_of_their_mean_size": 6.3}, "PBEsol against r²SCAN": {"on_each_member's_sign": {"agree": 2, "disagree": 0}, "on_each_pair's_order": {"agree": 1, "disagree": 0}, "mean_difference": -0.055, "mean_absolute_difference_as_percent_of_the_mean_size": 7.7, "mean_absolute_difference_in_changes_between_members_as_percent_of_their_mean_size": 6.3}}}]}